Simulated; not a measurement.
{"formula": "C12H12HoNaO12", "space_group": "C222_1", "property": "refractive index and optical absorption", "method": {"name": "r²SCAN+rVV10 by independent particles, moved to HSE06's gap, without excitons, local fields, phonons or spin–orbit coupling", "program": "our DFT code", "known_error": "We have no test with 4f electrons held in the core, and in our tests on 54 other crystals with direct gaps over 1.2 eV, it missed the refractive index measured below the gap by 3% on average."}, "notes": ["Local fields would lower the index and the absorption most for light polarised perpendicular to its layers. In our tests on four layered semiconductors, that index less the one within the layers was 0.2 to 0.6 too high, so a large birefringence may be half the real one, and a small one many times too small or of the wrong sign. The 4f electrons of Ho are held in the core, so every transition from or to them is missing, and the real crystal can absorb light below these onsets.", "The onsets share the error of HSE06's gap. In our tests on six semiconductors with 4f electrons in the core, HSE06's gap was narrower than the measured one, mostly an edge of absorption, by 0.35 eV on average and by up to 0.6.", "Coordinates of k are in the reciprocal axes of the conventional cell.", "The remaining notes are on the crystal's structure and ground state.", "Ho is calculated as trivalent, with its 4f electrons held in the core, so their moment and levels are left out. Its PAW file is pslibrary's, regenerated with an added f projector that was set by agreement with VASP.", "The gap in r²SCAN+rVV10 is usually too narrow, but the 4f levels that are left out, above all Pr's and Tb's, can really lie inside a wide gap, and make the real one narrower still."], "values": {"refractive_index_at_long_wavelengths": 1.68, "electronic_permittivity": 2.83, "refractive_index_at_589_nm": 1.72, "refractive_index_at_589_nm_by_polarisation": {"along a": 1.73, "along b": 1.83, "along c": 1.58}, "birefringence_at_long_wavelengths": 0.205, "birefringence_at_589_nm": 0.243, "abbe_number": 26, "onset_of_direct_absorption_at_1_per_μm_eV": 4.46, "onset_above_band_gap_eV": 0.7, "onset_of_direct_absorption_at_10_per_μm_eV": 4.51, "direct_absorption_at_589_nm_per_μm": 0, "efficiency_of_an_ideal_solar_cell_0.5_μm_thick_by_direct_absorption_percent": 0.0}, "structure": {"cell": {"a": 6.774, "b": 30.247, "c": 7.364}, "sites": [["Na", "4b", 0, 0.1421, 0.25], ["Ho", "4b", 0, 0.6957, 0.25], ["H", "8c", 0.1204, 0.1037, 0.5957], ["H", "8c", 0.1101, 0.3499, 0.3855], ["H", "8c", 0.1081, 0.0983, 0.912], ["H", "8c", 0.2232, 0.2919, 0.2287], ["H", "8c", 0.1841, 0.0302, 0.7612], ["H", "8c", 0.1841, 0.0521, 0.2433], ["C", "4b", 0, 0.4155, 0.25], ["C", "4b", 0, 0.4648, 0.25], ["C", "4b", 0, 0.5567, 0.25], ["C", "4b", 0, 0.6056, 0.25], ["C", "8c", 0.0918, 0.2869, 0.3124], ["C", "8c", 0.1093, 0.2434, 0.4128], ["C", "8c", 0.1787, 0.4663, 0.7458], ["C", "8c", 0.1783, 0.488, 0.2561], ["O", "8c", 0.0098, 0.1007, 0.5134], ["O", "8c", 0.0439, 0.242, 0.5714], ["O", "8c", 0.0769, 0.3209, 0.445], ["O", "8c", 0.1595, 0.3952, 0.2847], ["O", "8c", 0.1617, 0.3732, 0.7556], ["O", "8c", 0.1848, 0.2108, 0.331]], "relaxed_in": "r²SCAN+rVV10", "starting_structure": "a measured one from the Crystallography Open Database"}, "ground_state": {"method": "r²SCAN+rVV10", "program": "our DFT code", "energy_above_hull_meV_per_atom": 132, "magnetic_order_without_4f_moments": "none"}, "notes_on_the_results": {"notes": ["Every transition is moved up by 0.72 eV, which makes the least direct gap 3.76 eV, as in HSE06. That is also its band gap.", "The transition across r²SCAN+rVV10's least direct gap, at the zone-boundary point k = (0, 1, 0), is forbidden or nearly so: its Kane energy 2|p|²/m is under 0.01 eV. The first transition at that point whose mean Kane energy is 1 eV or more lies 1.05 eV higher.", "Direct absorption that is under 1 per μm, but can still matter in a thick piece, begins at the least direct gap of 3.76 eV.", "Some polarisation reaches 1 per μm at 4.46 eV, and at 5.06 eV all of them do, a spread of 0.60 eV. By axis, it is first reached at 4.46 eV along a, 4.48 eV along b and 5.06 eV along c.", "Up to 11 eV, the mean ε₂, smoothed by 0.1 eV, has 6 peaks, of which the lowest in energy and the most prominent are 4.2 at 4.8 eV, 3.1 at 6.3 eV, 1.5 at 7.9 eV and 1.8 at 10.3 eV."]}, "run_times": {"this_property": ["Our DFT code, HSE06 single point with band energies (76 atoms, 9 k-points, bands at 5 k-points): 8.4 min on 16 vCPUs (AMD EPYC).", "Our DFT code, r²SCAN+rVV10 single point with independent-particle optics (76 atoms, 20 k-points, 10-point k-mesh for the optics, 345 bands, k·p interpolation between the k-points): 59 s on 16 vCPUs (AMD EPYC).", "Our DFT code, r²SCAN+rVV10 single point with independent-particle optics (76 atoms, 20 k-points, 1 k-point for the optics, 116 empty bands): 60 s on 16 vCPUs (AMD EPYC).", "Together these used 2.8 vCPU-hours."]}}